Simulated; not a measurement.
{"formula": "La8PtGa2", "space_group": "C2/m", "property": "Bader charges", "method": {"name": "r²SCAN, with Bader's analysis of the density", "program": "our DFT code", "known_error": "In our tests on over 100 crystals, our DFT code's and VASP's mean charges of an element differed by 0.01 e in the median, and by about 0.3 e at most, in perchlorates, where our DFT code's match a calculation with all the electrons."}, "notes": ["Sites are numbered by element in the order of the structure's list, and are given only where an element's atoms differ by 0.05 e or more.", "A Bader charge is not an oxidation state: in a salt it's usually smaller, and in an alloy it also counts how the atoms share the space.", "Our own script averages the atoms' charges, and gives any maximum of the density on a bond between two like atoms of a non-metal or metalloid to those atoms.", "Electrons between the atoms, as in an electride, count as an atom's unless the density has a maximum there.", "The values leave out spin–orbit coupling."], "structure": {"cell": {"a": 19.579, "b": 5.152, "c": 6.92, "beta": 104.46}, "sites": [["La", "4i", 0.0911, 0, 0.4486], ["La", "4i", 0.1575, 0, 0.9701], ["La", "4i", 0.287, 0, 0.7035], ["La", "4i", 0.4796, 0, 0.209], ["Pt", "2a", 0, 0, 0], ["Ga", "4i", 0.3185, 0, 0.2717]], "relaxed_in": "r²SCAN", "starting_structure": "a calculated one from the Alexandria database"}, "values": {"mean_charges_e": {"La": 0.73, "Pt": -2.27, "Ga": -1.77}, "charges_of_unlike_sites_e": {"La1": 0.62, "La2": 0.78, "La3": 0.75, "La4": 0.76}, "mean_basin_volumes_Å3": {"La": 29.5, "Pt": 35.2, "Ga": 33.4}}, "ground_state": {"method": "r²SCAN", "program": "our DFT code", "energy_above_hull_meV_per_atom": 39, "magnetic_order": "none"}, "run_times": {"this_property": ["Our DFT code, r²SCAN single point with Bader charges (11 atoms, 280 k-points): 21 s on 16 vCPUs (AMD EPYC)."]}}